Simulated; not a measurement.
{"formula": "TiVCu4Al2", "space_group": "P4/mmm", "property": "altermagnetism and spin splitting", "method": {"name": "r²SCAN", "program": "dft", "known_error": "Its classing of a given order agreed with a second analysis for all 137 antiferromagnets in our tests, so it is as sure as the calculated order and structure."}, "notes": ["In the calculated order, spins are opposed in half of the V–V pairs at 4.22 Å and in all at 5.93 Å. The real crystal's pattern can be another.", "The remaining notes are on the crystal's structure and ground state.", "r²SCAN can give a metal moments that are too large, or that the real one lacks, and can choose the wrong order."], "caution": "The crystal's structure or ground state is in some doubt; see the notes after the results.", "structure": {"cell": {"a": 4.223, "c": 5.935}, "sites": [["Ti", "1a", 0, 0, 0], ["V", "1d", 0.5, 0.5, 0.5], ["Cu", "4i", 0, 0.5, 0.2467], ["Al", "1b", 0, 0, 0.5], ["Al", "1c", 0.5, 0.5, 0]], "relaxed_in": "r²SCAN", "starting_structure": "a calculated one from the Open Quantum Materials Database"}, "values": {"is_altermagnet": false, "largest_spin_moment_within_a_sphere_μB": 2.01}, "ground_state": {"method": "r²SCAN", "program": "dft", "energy_above_hull_meV_per_atom": 59, "magnetic_order": "antiferromagnetic"}, "notes_on_the_results": {"notes": ["It isn't an altermagnet, since a translation takes one spin's atoms to the other's, which makes the two spins' bands the same at every k-point. None of the orders that were searched is one.", "The remaining notes are on the crystal's structure and ground state.", "In its magnetic order, a distortion strains the crystal by up to 0.4%, which is averaged out in the structure that is given."]}}